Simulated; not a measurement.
{"formula": "Ba2PdHfO6", "space_group": "Fm-3m", "property": "electronic permittivity and Born charges", "method": {"name": "HSE06 perturbation theory, with the ions held, on the structure from r²SCAN", "program": "dft", "known_error": "In our tests of HSE06 on 19 crystals without moments, the electronic permittivity was typically 2% from the measured one, and at worst 35% too low."}, "notes": ["The indices and the reflectance, at normal incidence, hold well below the gap and above the vibrations, and the polarisability is by Clausius and Mossotti's relation.", "Tensors have x along a and y in the plane of a and b, and a Born tensor is that of the atom at its site's listed position, with a row for each direction of the field.", "The structure's stability wasn't tested in HSE06.", "The values leave out spin–orbit coupling.", "The remaining notes are on the crystal's structure and ground state.", "In our tests on compounds of Rh, Ir, Pd, Pt or Au with oxygen or a halogen, the gap in r²SCAN was typically 30 to 50% narrower than HSE06's, which may itself be too wide."], "values": {"electronic_permittivity": 5.68, "refractive_index": 2.38, "principal_refractive_indices": [2.383, 2.383, 2.383], "birefringence": 0.0, "reflectance_below_the_gap": 0.167, "electronic_polarisability_Å3_per_formula_unit": 19.8, "electronic_permittivity_tensor": [[5.68, 0, 0], [0, 5.68, 0], [0, 0, 5.68]], "born_charges_e": [{"site": "Ba", "mean": 2.76}, {"site": "Pd", "mean": 3.88}, {"site": "Hf", "mean": 7.38}, {"site": "O", "mean": -2.8, "tensor": [[-5.11, 0, 0], [0, -1.64, 0], [0, 0, -1.64]]}]}, "structure": {"cell": {"a": 8.168}, "sites": [["Ba", "8c", 0.25, 0.25, 0.25], ["Pd", "4a", 0, 0, 0], ["Hf", "4b", 0.5, 0.5, 0.5], ["O", "24e", 0.2469, 0, 0]], "relaxed_in": "r²SCAN", "starting_structure": "a calculated one from the Alexandria database"}, "ground_state": {"method": "r²SCAN", "program": "dft", "energy_above_hull_meV_per_atom": 25, "magnetic_order": "none"}, "run_times": {"this_property": ["HSE06 single point (10 atoms, 3×3×3 k-mesh): 12 s on 16 vCPUs (Intel Xeon).", "HSE06 DFPT permittivity and Born charges with their ground state (10 atoms, 3×3×3 k-mesh, further k-points of its own for the field's response): 1.9 min on 16 vCPUs (Intel Xeon).", "Together these used 34 vCPU-minutes."]}}